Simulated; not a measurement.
{"formula": "YAl3(BO3)4", "space_group": "R32", "property": "the elastic constants, and the bulk, shear and Young's moduli", "method": {"name": "small strains, starting from the crystal as relaxed in RPBE", "program": "our DFT code", "run_in": "RPBE", "as_run": ["Our DFT code strained the relaxed crystal, in RPBE."], "by_quantity": ["bulk modulus: RPBE, Hill's mean"], "in_general": "The cell is strained slightly along each independent direction, its atoms are relaxed, and the elastic constants are read from the stresses, in the ground state's own method and magnetic order. The moduli are Hill's means for a dense polycrystal at 0 K. They say how a perfect crystal gives at first, and nothing of when it yields or breaks. Our DFT code, VASP or ABINIT gives the forces and stresses, and our own scripts fit the constants to them. Outside our DFT code they also relax the atoms, and they correct VASP's stress for its cutoff."}, "notes": ["Our DFT code strained the relaxed crystal, in RPBE."], "values": {"bulk_modulus_in_GPa": 173, "shear_modulus_in_GPa": 81, "Young's_modulus_in_GPa": 211}, "structure": {"cell": {"a": 9.419, "c": 7.407}, "sites": [["Y", "3a", 0, 0, 0], ["Al", "9d", 0.4452, 0, 0], ["B", "3b", 0, 0, 0.5], ["B", "9e", 0.5561, 0, 0.5], ["O", "9e", 0.1484, 0, 0.5], ["O", "9e", 0.408, 0, 0.5], ["O", "18f", 0.0317, 0.8158, 0.1878]], "relaxed_in": "RPBE", "starting_structure": "a calculated one from the Materials Project"}, "notes_on_the_results": {"notes": ["Elastic constants in GPa (atoms relaxed under strains of about 1%, x along a and y in the plane of a and b): C₁₁ = 363, C₁₂ = 177, C₁₃ = 77.9, C₃₃ = 238, C₄₄ = 62.8, C₁₄ = 15.9.", "A polycrystal, by Hill's mean: bulk modulus 173 GPa, shear modulus 81.4 GPa, Young's modulus 211 GPa, Poisson's ratio 0.30."]}, "run_times": {"this_calculation": ["Our DFT code, RPBE relaxation in a fixed cell for the elastic constants, 4 runs (20 atoms, 100 k-points): from 15 s (6 steps) to 31 s (7 steps) on 16 vCPUs, summing to 91 s.", "Our DFT code, RPBE relaxation in a fixed cell for the elastic constants (20 atoms, 100 k-points, 2 steps): 8 s on 4 vCPUs (AMD EPYC).", "Together these used 25 vCPU-minutes."]}}